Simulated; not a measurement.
{"formula": "CaRu2Al2B", "space_group": "P4/mmm", "property": "orbital make-up of the electronic states", "method": {"name": "r²SCAN, with Löwdin's projections of the states", "program": "our DFT code", "known_error": "In our tests on 61 crystals, our DFT code and VASP agreed within 0.05 eV on a centre and 1 point on a share nine times in ten, but another choice of orbitals often changes a share by 10 to 60% of itself, and typically moves a centre by 0.1 eV, or by 0.3 for an early metal's d and 0.7 for a metal's p."}, "notes": ["Our DFT code projects the states on free atoms' orbitals, made orthogonal by Löwdin's method, and our own script averages over energy, so counts and shares are approximate.", "A shell's centre is the mean energy of the middle 80% of its filled states, over all its element's atoms, and its marks are the means around their 10% and 90% points. Its count includes its share of the bonds, so a formally empty shell has one too.", "Energies are from the Fermi level, and states are counted down to −12 eV, or −17 for Al 3p and B 2p. A shell may have gaps between its marks, so its centre is a mean and needn't be a level. Weight in a distant band can pull a mark far out, and the centre too.", "Densities of states are of both spins, and are converged to about 5%, except beside narrow peaks and in dips. Those at the Fermi level are averaged over about 0.1 eV, so beside a steep edge they take in its tail.", "The rest of the states lies in shells that aren't named, such as most elements' outer s, or in no orbital, as between the atoms. Most metals' empty p shells aren't projected on, so their neighbours' counts and shares take in part of that weight.", "The empty d shell of Ca is projected on for the shares, and not for the counts.", "The d shell of Ca is wide enough to take in part of the neighbours' states, so its weight at the Fermi level can be too high."], "structure": {"cell": {"a": 4.193, "c": 5.517}, "sites": [["Ca", "1a", 0, 0, 0], ["Ru", "2e", 0, 0.5, 0.5], ["Al", "2h", 0.5, 0.5, 0.2453], ["B", "1b", 0, 0, 0.5]], "relaxed_in": "r²SCAN", "starting_structure": "a calculated one, made by putting other elements into a structure from the Materials Project or the Crystallography Open Database and relaxing it with the learned potential PET-OMat"}, "values": {"filled_shells": {"Ru 4d": {"electrons_per_atom": 7.5, "centre_eV": -2.68, "lower_mark_eV": -5.3, "upper_mark_eV": -0.8}, "Al 3p": {"electrons_per_atom": 2.2, "centre_eV": -2.87, "lower_mark_eV": -6.3, "upper_mark_eV": -0.7}, "B 2p": {"electrons_per_atom": 2.4, "centre_eV": -3.68, "lower_mark_eV": -5.7, "upper_mark_eV": -1.5}}, "states_at_the_fermi_level_per_eV_per_atom": 0.36, "mean_states_per_eV_per_atom_in_ranges_from_the_fermi_level": {"−1.5 to 0 eV": 0.6, "−0.3 to 0 eV": 0.38, "0 to 0.3 eV": 0.37, "0 to 1.5 eV": 0.29}, "shares_at_the_fermi_level_percent": {"Ru 4d": 40, "Al 3p": 32, "Ca 3d": 14, "B 2p": 6, "the rest": 9}, "states_at_the_fermi_level_per_eV_per_atom_of_its_element": {"Ca 3d": 0.3, "Ru 4d": 0.43, "Al 3p": 0.34, "B 2p": 0.12}}, "ground_state": {"method": "r²SCAN", "program": "our DFT code", "energy_above_hull_meV_per_atom": 38, "magnetic_order": "none"}, "notes_on_the_results": {"notes": ["Within 1.5 eV of the Fermi level the density of states, per eV and atom and averaged over about 0.1 eV, is highest (0.94) at the lower end of that range. Within 1.5 eV of the Fermi level it is lowest (0.17) at +0.85 eV."]}, "run_times": {"this_property": ["Our DFT code, r²SCAN single point with density of states, 2 runs (6 atoms, 567 k-points, 3,072-point k-mesh for the density of states): 21 to 26 s each on 4 vCPUs (AMD EPYC).", "Of these, the runs added for the analysis of the shells (methods run: r²SCAN) used 1.7 vCPU-minutes.", "Of these, the runs added for the analysis of the Fermi level (methods run: r²SCAN) used 84 vCPU-seconds.", "A calculation may also rest on runs that weren't added for it."]}}